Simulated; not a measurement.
{"material": "amorphous SiO₂/largely crystalline HfO₂ with an oxide layer of 75% Al and 25% Sn", "family": "dipole layers between amorphous silica and largely crystalline hafnia", "design": {"dopant": "Sn", "codopant": "Al", "share": 75}, "added_cations_1e14_per_cm2": {"Al": 5.44, "Sn": 1.81}, "method": "Learned potentials made this structure. NEP89 quenched the two films, and PET-MAD relaxed them, and then, with every mass set to 25 u, melted the middle of the stack at 5000 K, held it at 3200 K for 4.5 ps, cooled it to 1400 K in 9 ps and then to 100 K, and relaxed it. r²SCAN at 500 eV (PAW, Γ point, dipole correction) then relaxed it for up to 12 steps, towards 0.12 eV/Å. Atoms tagged 0 stayed where the potentials put them, and those tagged 2 moved as one body. The undoped stacks' and crystalline oxides' values were calculated beforehand in the DFT code, with the same PAW files. A threshold shift is the vacuum step of a blank, which is the same stack with a layer of HfO₂, less this stack's.", "check_against_measurements": "This method missed its check: for six elements, differences between mean shifts were 0.32 V off, where 0.25 was allowed and predicting no change gives 0.44. That supports a large change's direction, and not its size. The other quantities are unchecked. Measured with Al alone, in other stacks: +40 mV for each 10¹⁴/cm² (Suarez-Segovia et al., IEEE Electron Device Letters), and +0.12 V for 0.56 nm of its oxide (Zheng et al., IEEE Transactions on Electron Devices, 2022). No measured shift was compared for Sn.", "limits": "There is no silicon channel, gate metal or fixed charge, and the layer was put at the interface by hand. The potentials have no explicit long-range electrostatics. PET-MAD's energies favour large dipoles more than r²SCAN's do, so it probably exaggerates differences between layers. The slab's free faces can set its gap. The melt's height is fixed by an assumed volume for each oxide, which the added thickness mostly repeats.", "note": "This is one small glass. Its step scatters from glass to glass by 0.6 to 1.2 V, depending on the layer, so only the mean of many is a prediction. A state's shares are as the DFT code divides it among the atoms, and another division would give other shares.", "zero_of_the_shifts": "The blank only adds HfO₂ to HfO₂, which should shift nothing, yet its vacuum step lies 0.26 ± 0.05 V from that of the stack with no layer, for an unknown cause. So the zero of these shifts is unsure by about that much, and those from the blank were mostly more negative than the measured ones. This layer's mean shift is negative from the blank and positive from the stack with no layer, so the calculation doesn't show which way it moves a threshold.", "threshold_shift_of_all_cells_V": {"mean": -0.05, "standard_error": 0.076, "cells": 117, "mean_from_the_stack_with_no_layer": 0.253}, "r2SCAN": {"vacuum_step_hafnia_less_silica_eV": -1.732, "slab_gap_eV": 1.864, "highest_filled_state_shares": {"O": 0.95, "Si": 0.0, "Hf": 0.05, "Al": 0.0, "Sn": 0.0}, "lowest_empty_state_shares": {"O": 0.53, "Si": 0.0, "Hf": 0.05, "Al": 0.01, "Sn": 0.41}, "threshold_shift_V": 0.317, "largest_force_left_eV_per_angstrom": 0.479, "dopants": {"Al": {"effective_coordination_number": 3.91, "oxygen_bond_angstrom": 1.782, "share_of_its_oxygens_on_Si": 0.48, "share_of_its_oxygens_on_Hf": 0.57}, "Sn": {"effective_coordination_number": 4.44, "oxygen_bond_angstrom": 2.004, "share_of_its_oxygens_on_Si": 0.11, "share_of_its_oxygens_on_Hf": 0.89}}, "Si_O_Si_bridges": 39, "oxygens_on_one_Si": 18, "O_O_bonds": 0}, "structure_from_the_learned_potentials": {"cell_angstrom": [10.5, 10.5, 29.0], "elements": "O O O O O Si Si O Si Si Si O Si Si O O O Si O Si Si O O Si Si Si O O O O O Si O O O O O O O O Si O O O Si O O O O O O O O Si O O O Si Si O Si Si Si O Si O Si O O O O O Hf O O O Hf O Hf O O O O O O O Hf O O O Hf Hf O O O O Hf O O O O O O Hf Hf O Hf O Hf O O Hf O O Hf Hf O O Hf O Hf O Hf O Hf O Hf O O Hf O Hf O O Hf O O O O O O O Hf Hf Al O Al O Al O O Sn O O O O O O O O Al O Al Al Sn", "tags": "101011000000111100101101001100010011001110100001010111001011010010110110211222221212112212212221212111111112222111222112211211122212121221211211111111111111111111111", "positions_angstrom": [[6.984, 9.811, 12.657], [6.463, 9.793, 5.421], [5.551, 7.545, 12.161], [7.145, 3.904, 5.801], [5.097, 4.971, 12.747], [9.363, 0.763, 9.223], [5.062, 9.721, 6.259], [4.737, 3.018, 6.345], [2.286, 0.317, 6.338], [1.471, 7.931, 7.607], [6.609, 5.971, 8.694], [3.157, 4.156, 8.075], [0.831, 3.373, 13.99], [8.312, 5.926, 11.135], [1.177, 7.955, 9.183], [1.668, 3.646, 15.462], [5.326, 6.929, 8.319], [5.747, 4.28, 6.536], [1.28, 4.523, 12.941], [3.699, 2.698, 7.534], [2.052, 7.342, 10.395], [4.757, 2.668, 11.339], [3.79, 0.089, 5.702], [5.008, 3.352, 12.806], [8.681, 3.822, 6.369], [6.807, 9.943, 8.688], [9.928, 9.984, 10.002], [3.182, 8.455, 10.674], [4.597, 8.189, 6.149], [6.177, 4.528, 8.087], [0.676, 4.201, 8.713], [3.756, 2.091, 10.234], [8.748, 3.639, 7.989], [8.982, 10.395, 5.481], [0.962, 7.386, 11.606], [6.908, 5.846, 10.266], [1.889, 9.407, 7.05], [8.011, 6.479, 7.973], [9.753, 2.205, 9.904], [7.707, 0.724, 9.139], [2.158, 4.378, 9.33], [4.516, 2.015, 8.753], [3.826, 2.906, 13.84], [9.978, 0.842, 7.698], [9.97, 1.032, 6.082], [5.452, 10.163, 7.798], [8.366, 7.775, 5.658], [2.487, 3.124, 10.28], [2.732, 6.909, 7.355], [8.817, 7.452, 11.004], [0.962, 0.732, 5.474], [8.118, 0.543, 14.679], [3.093, 0.633, 10.447], [4.782, 6.513, 13.221], [9.45, 2.54, 5.722], [2.49, 1.681, 7.212], [4.641, 9.998, 12.103], [7.912, 9.303, 6.0], [3.15, 9.894, 11.489], [6.336, 9.195, 10.09], [9.066, 6.73, 6.713], [5.92, 9.06, 11.692], [4.341, 6.862, 7.01], [4.889, 5.607, 6.105], [0.092, 2.464, 18.715], [9.337, 5.275, 6.031], [9.718, 3.715, 9.292], [2.003, 9.961, 12.573], [0.046, 7.358, 7.043], [2.464, 5.805, 10.075], [9.276, 4.814, 10.382], [7.828, 9.237, 7.633], [9.56, 9.402, 22.039], [10.417, 8.724, 17.535], [6.699, 4.077, 17.824], [0.173, 0.652, 21.76], [6.892, 7.652, 23.13], [5.741, 2.402, 23.57], [4.301, 2.4, 22.05], [2.932, 9.394, 23.512], [4.098, 9.333, 19.974], [0.488, 5.903, 23.576], [0.015, 6.734, 14.014], [5.741, 5.906, 23.57], [9.014, 5.822, 15.883], [9.545, 1.924, 19.835], [6.893, 4.153, 23.136], [2.931, 5.897, 23.524], [6.802, 9.068, 19.55], [0.174, 4.15, 21.763], [9.558, 2.402, 22.042], [7.862, 4.4, 19.322], [2.895, 0.651, 21.565], [5.421, 4.15, 21.754], [2.932, 2.393, 23.528], [0.864, 6.61, 16.525], [9.559, 5.902, 22.038], [0.173, 1.648, 17.323], [0.489, 2.4, 23.579], [2.728, 0.762, 15.91], [4.22, 2.424, 19.88], [2.591, 8.917, 16.804], [7.994, 7.892, 17.192], [3.457, 2.568, 15.752], [7.922, 0.509, 19.481], [4.131, 5.896, 19.836], [5.767, 2.317, 18.056], [5.422, 7.648, 21.744], [4.304, 5.898, 22.049], [2.898, 7.638, 21.564], [8.18, 2.406, 23.508], [5.253, 7.686, 19.354], [9.302, 9.479, 19.922], [1.645, 4.875, 18.116], [1.641, 7.648, 23.149], [1.639, 4.147, 23.155], [8.149, 4.152, 21.551], [1.595, 2.554, 19.383], [0.223, 4.736, 16.614], [8.148, 0.656, 21.55], [6.889, 0.653, 23.133], [9.292, 5.996, 19.849], [8.404, 7.764, 19.252], [8.18, 9.403, 23.5], [1.054, 10.391, 16.822], [4.389, 0.542, 17.934], [3.124, 0.619, 19.495], [2.896, 4.14, 21.571], [0.49, 9.4, 23.577], [4.306, 9.399, 22.042], [9.71, 3.841, 18.234], [1.641, 0.648, 23.151], [7.006, 2.451, 19.753], [0.177, 7.653, 21.755], [3.043, 4.156, 19.245], [5.741, 9.402, 23.563], [8.181, 5.906, 23.502], [5.068, 8.155, 17.408], [8.151, 7.65, 21.548], [7.16, 0.869, 17.746], [5.465, 2.058, 15.918], [5.419, 0.652, 21.748], [6.297, 0.975, 14.45], [9.794, 7.777, 15.845], [4.151, 9.742, 16.719], [3.908, 3.434, 17.542], [0.674, 0.048, 13.516], [9.912, 3.921, 14.627], [1.455, 6.298, 13.068], [1.547, 10.338, 18.791], [3.162, 6.705, 13.207], [6.449, 8.015, 15.855], [0.224, 9.68, 15.06], [6.821, 6.364, 19.373], [5.434, 6.774, 14.699], [8.106, 8.232, 14.636], [8.227, 5.497, 12.686], [5.406, 9.755, 15.402], [6.34, 2.578, 13.299], [9.835, 9.676, 12.648], [9.204, 5.476, 14.109], [0.79, 1.808, 13.644], [8.406, 9.658, 13.65], [10.018, 8.67, 11.175], [1.695, 7.631, 18.225]]}, "structure_after_r2SCAN": {"cell_angstrom": [10.5, 10.5, 29.0], "elements": "O O O O O Si Si O Si Si Si O Si Si O O O Si O Si Si O O Si Si Si O O O O O Si O O O O O O O O Si O O O Si O O O O O O O O Si O O O Si Si O Si Si Si O Si O Si O O O O O Hf O O O Hf O Hf O O O O O O O Hf O O O Hf Hf O O O O Hf O O O O O O Hf Hf O Hf O Hf O O Hf O O Hf Hf O O Hf O Hf O Hf O Hf O Hf O O Hf O Hf O O Hf O O O O O O O Hf Hf Al O Al O Al O O Sn O O O O O O O O Al O Al Al Sn", "tags": "101011000000111100101101001100010011001110100001010111001011010010110110211222221212112212212221212111111112222111222112211211122212121221211211111111111111111111111", "positions_angstrom": [[7.238, 9.744, 12.499], [6.463, 9.793, 5.421], [5.736, 7.51, 12.183], [7.145, 3.904, 5.801], [5.304, 4.913, 12.683], [9.352, 0.746, 9.204], [5.062, 9.721, 6.259], [4.737, 3.018, 6.345], [2.286, 0.317, 6.338], [1.471, 7.931, 7.607], [6.609, 5.971, 8.694], [3.157, 4.156, 8.075], [1.163, 3.192, 13.791], [8.366, 5.894, 11.076], [1.243, 7.969, 9.224], [1.903, 3.375, 15.328], [5.326, 6.929, 8.319], [5.747, 4.28, 6.536], [1.62, 4.401, 12.832], [3.699, 2.698, 7.534], [2.236, 7.31, 10.341], [4.814, 2.687, 11.248], [3.79, 0.089, 5.702], [5.212, 3.301, 12.688], [8.681, 3.822, 6.369], [6.807, 9.943, 8.688], [9.923, 9.943, 9.932], [3.392, 8.407, 10.602], [4.597, 8.189, 6.149], [6.177, 4.528, 8.087], [0.676, 4.201, 8.713], [3.77, 2.066, 10.216], [8.748, 3.639, 7.989], [8.982, 10.395, 5.481], [1.194, 7.337, 11.579], [6.939, 5.864, 10.262], [1.889, 9.407, 7.05], [8.011, 6.479, 7.973], [9.767, 2.174, 9.902], [7.694, 0.722, 9.166], [2.165, 4.333, 9.321], [4.516, 2.015, 8.753], [4.068, 2.833, 13.767], [9.978, 0.842, 7.698], [9.97, 1.032, 6.082], [5.452, 10.163, 7.798], [8.366, 7.775, 5.658], [2.466, 3.052, 10.255], [2.732, 6.909, 7.355], [8.981, 7.379, 10.966], [0.962, 0.732, 5.474], [8.438, 0.471, 14.406], [3.191, 0.583, 10.51], [4.996, 6.43, 13.198], [9.45, 2.54, 5.722], [2.49, 1.681, 7.212], [4.892, 9.985, 12.055], [7.912, 9.303, 6.0], [3.39, 9.816, 11.473], [6.424, 9.079, 10.027], [9.066, 6.73, 6.713], [6.106, 8.981, 11.62], [4.341, 6.862, 7.01], [4.889, 5.607, 6.105], [0.501, 2.352, 18.433], [9.337, 5.275, 6.031], [9.728, 3.672, 9.27], [2.368, 9.78, 12.657], [0.046, 7.358, 7.043], [2.564, 5.759, 10.036], [9.306, 4.758, 10.375], [7.828, 9.237, 7.633], [10.066, 9.302, 21.774], [10.968, 8.156, 17.45], [7.262, 3.944, 17.508], [0.679, 0.552, 21.495], [7.397, 7.551, 22.865], [6.246, 2.302, 23.304], [4.806, 2.3, 21.785], [3.438, 9.293, 23.247], [4.628, 9.235, 19.695], [0.994, 5.802, 23.31], [0.134, 6.562, 13.739], [6.246, 5.805, 23.304], [9.308, 5.632, 15.678], [10.004, 1.9, 19.607], [7.398, 4.052, 22.87], [3.437, 5.796, 23.258], [7.349, 8.959, 19.296], [0.679, 4.05, 21.498], [10.063, 2.302, 21.777], [8.338, 4.304, 19.088], [3.401, 0.55, 21.299], [5.926, 4.05, 21.488], [3.438, 2.292, 23.263], [1.34, 6.3, 15.879], [10.065, 5.802, 21.773], [0.452, 1.371, 17.146], [0.994, 2.299, 23.314], [3.049, 0.509, 15.802], [4.669, 2.33, 19.608], [3.065, 8.638, 16.633], [8.47, 7.843, 16.913], [3.819, 2.379, 15.647], [8.368, 0.384, 19.241], [4.658, 5.801, 19.559], [6.291, 2.229, 17.763], [5.928, 7.548, 21.479], [4.809, 5.798, 21.784], [3.404, 7.538, 21.299], [8.685, 2.306, 23.242], [5.835, 7.584, 19.158], [9.822, 9.418, 19.597], [2.174, 5.291, 18.125], [2.146, 7.547, 22.884], [2.144, 4.047, 22.89], [8.654, 4.052, 21.285], [2.026, 2.641, 18.899], [0.433, 4.542, 16.22], [8.654, 0.556, 21.285], [7.395, 0.552, 22.868], [9.817, 5.864, 19.558], [8.99, 7.657, 18.996], [8.685, 9.302, 23.235], [1.441, 10.201, 16.726], [4.832, 0.466, 17.652], [3.661, 0.464, 19.261], [3.402, 4.04, 21.306], [0.995, 9.3, 23.311], [4.811, 9.298, 21.776], [10.188, 3.737, 17.916], [2.146, 0.548, 22.886], [7.438, 2.35, 19.488], [0.682, 7.552, 21.49], [3.58, 4.075, 19.08], [6.246, 9.302, 23.298], [8.686, 5.806, 23.237], [5.528, 8.094, 17.228], [8.656, 7.55, 21.282], [7.634, 0.763, 17.484], [5.79, 1.889, 15.654], [5.924, 0.552, 21.483], [6.61, 0.839, 14.116], [10.116, 7.615, 15.538], [4.589, 9.623, 16.508], [4.322, 3.425, 17.295], [0.967, -0.124, 13.416], [10.195, 3.767, 14.368], [1.696, 6.188, 12.948], [2.048, 10.195, 18.595], [3.379, 6.623, 13.229], [6.825, 7.916, 15.647], [0.557, 9.458, 14.982], [7.365, 6.241, 19.074], [5.7, 6.631, 14.671], [8.435, 8.118, 14.396], [8.237, 5.436, 12.624], [5.767, 9.619, 15.152], [6.563, 2.495, 13.061], [10.17, 9.545, 12.504], [9.367, 5.298, 13.878], [1.079, 1.634, 13.459], [8.698, 9.557, 13.409], [10.223, 8.569, 10.966], [2.213, 7.108, 17.481]]}, "run_times": ["melt and quench of 2 cells with the learned potential PET-MAD, 64 runs (165 atoms): 2,051 to 6,573 s each on 4 vCPUs (AMD EPYC, Intel Xeon).", "r²SCAN relaxation, 127 runs (165 atoms): 98 to 1,062 s each on 16 vCPUs (AMD EPYC, Intel Xeon).", "HSE06 single point, 3 runs (165 atoms): 389 to 684 s each on 16 vCPUs (AMD EPYC)."]}